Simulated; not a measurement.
{"series": "Co(CH2CHCH2)(CO)3* → Co(CH2CHCH2)(CO)2* + CO* on CoSi(100)", "what_changes": "the layer that covers the face", "about": "These values are gathered from the members' own records, and the series may have further members that aren't given here. A pair of members is compared in the methods that have both. The methods disagree on it if two put it in opposite orders, each by more than any stated margin, and it's otherwise too close to tell if one is within that margin. Signs are counted likewise. A percentage is null where the mean size is within the margin. Agreement between methods doesn't show that they're right.", "quantities": [{"quantity": "the top above the free molecule, in eV", "methods_and_checks": ["Plane-wave PAW DFT. rev-vdW-DF2 made the structures and vibrations, from starts that learned potentials proposed, and r²SCAN+rVV10, optB88-vdW and RPBE are single points on those structures. optB88-vdW is close kin to rev-vdW-DF2, so their agreement shows little. RPBE has no dispersion, so it binds large fragments too weakly, to the slab and to each other. A star marks what is adsorbed. Energies are electronic, with no zero-point energy unless they say so. PET-MAD ran with D3 dispersion. A covered cell keeps its whole layer, and no barrier to getting through that is counted. Against 15 barriers of small molecules on Ru, Rh, Ir and NiAl, derived from measurements (three are those of functionals that match molecular beams, one of them RPBE), the mean absolute error was 0.41 eV (46% of the mean size) in rev-vdW-DF2, 0.50 (55%) in r²SCAN+rVV10, 0.35 (39%) in optB88-vdW and 0.16 (18%) in RPBE. On average rev-vdW-DF2 put the 7 from the gas 0.56 eV (77%) too low, the 5 splittings on the surface 0.29 eV (31%) too low and the 3 recombinations 0.28 eV (22%) too high. In rev-vdW-DF2, 29 differences between them of over 0.2 eV (0.87 on average) were 58% off, and 86% had the right sign. So rev-vdW-DF2 missed our pass mark (0.2 eV and 25%, with differences under 50% off and 85% right in sign). RPBE met it. Trends between faces are barely tested. No measured case had a halogen, a precursor or a large ligand, or was on Mo or a silicide. That check is of clean faces. Among spectators only two values were checked, water's binding among O on Ru and CO's barrier to burning among O on Rh (with 0.44 of a layer, against the measured 0.5), and the mean absolute error was 0.18 eV (20% of the mean size) in rev-vdW-DF2, 0.33 (37%) in r²SCAN+rVV10, 0.18 (21%) in optB88-vdW and 0.27 (30%) in RPBE. These are too few for a pass."], "members": [{"member": "none", "note": "The Co–C distance is already 2.38 Å in the minimum before this saddle, which is past what counts as a bond.", "rev-vdW-DF2": -1.65, "r²SCAN+rVV10": -1.93, "optB88-vdW": -1.68, "RPBE": -0.12}, {"member": "CH2CHCH2*, 4 in the cell, or 2.6 a nm²", "note": "Its own record lists doubts.", "rev-vdW-DF2": -0.65, "r²SCAN+rVV10": -0.89, "optB88-vdW": -0.66, "RPBE": 1.88}, {"member": "N(CH3)2*, 4 in the cell, or 2.6 a nm²", "note": "Its own record lists doubts.", "rev-vdW-DF2": -1.41, "r²SCAN+rVV10": -1.64, "optB88-vdW": -1.5, "RPBE": 0.73}, {"member": "CO*, 6 in the cell, or 3.8 a nm²", "note": "The Co–C distance is already 2.51 Å in the minimum before this saddle, which is past what counts as a bond. Its own record lists doubts.", "r²SCAN+rVV10": -1.88, "optB88-vdW": -1.71, "RPBE": 0.16}, {"member": "CH3*, 8 in the cell, or 5.1 a nm²", "note": "Its own record lists doubts.", "rev-vdW-DF2": -0.74, "r²SCAN+rVV10": -0.65, "optB88-vdW": -1.01, "RPBE": 1.36}, {"member": "I*, 8 in the cell, or 5.1 a nm²", "note": "Its own record lists doubts.", "rev-vdW-DF2": 1.33, "r²SCAN+rVV10": 1.32, "optB88-vdW": 1.18, "RPBE": 3.78}, {"member": "Cl*, 10 in the cell, or 6.4 a nm²", "note": "The Co–C distance is already 2.56 Å in the minimum before this saddle, which is past what counts as a bond. Its own record lists doubts. ", "r²SCAN+rVV10": 0.22, "optB88-vdW": 0.3, "RPBE": 3.26}, {"member": "Si*, 22 in the cell, or 14.1 a nm²", "note": "Its own record lists doubts. ", "rev-vdW-DF2": -0.92, "r²SCAN+rVV10": -1.01, "optB88-vdW": -1.14}, {"member": "H*, 24 in the cell, or 15.4 a nm²", "note": "Its own record lists doubts.", "rev-vdW-DF2": -0.37, "r²SCAN+rVV10": -0.49, "optB88-vdW": -0.47, "RPBE": 1.21}, {"member": "Co*, 32 in the cell, or 20.5 a nm²", "note": "On the lowest proposed path DFT found no saddle, and its start relaxed straight to the products. Its own record lists doubts.", "rev-vdW-DF2": -3.72, "optB88-vdW": -3.54, "RPBE": -1.2}]}]}